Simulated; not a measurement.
{"conductor": "NiSi2 (fluorite)", "space_group": "Fm-3m (225)", "shape": "a free-standing (111) film with both faces ending in Si that, as cut, lies 0.78 Å above the next layer, of Ni", "atoms_in_the_bare_cut's_repeat": "Ni2Si4", "nominal_thickness_nm_at_r²SCAN's_lattice": 0.62, "series": ["The (111) films of NiSi2 (fluorite) with both faces ending in Si that, as cut, lies 0.78 Å above the next layer, of Ni", "Conductors' bare films of about 0.7 nm in thickness"], "about": "The ballistic conductance counts the channels that are open along the current, with the atoms at rest. It's the most that this perfect periodic structure could pass, with ideal contacts, and isn't a resistivity: a real line conducts far less once it's longer than a mean free path, and roughness can scatter its surface's states most.", "method": "Plane-wave PAW DFT in VASP, in r²SCAN, PBEsol and RPBE, at 450 eV, with the datasets Si and Ni, about 15 Å of vacuum and no dipole correction. The structure is r²SCAN's, and in PBEsol and RPBE it's scaled evenly to that method's own bulk volume, without being relaxed again. The self-consistent run, which gives the work function, has a Gaussian smearing of 0.06 eV, and k-points that span 60 Å or more. In its fixed potential we took the bands and their slopes at 613 k-points in r²SCAN, on a mesh that is 3 times as fine near the Fermi level. Our own script then continued each level linearly across its cell of that mesh, found the chemical potential at 300 K, and averaged the number of open channels over the electrons' energies. The bulk's values are calculated likewise, along the same direction. The nominal thickness is that of a layer that holds the conductor's atoms at the bulk's mean volume for an atom. The excess energy is at 0 K, over as much of the bulk crystal as its atoms make. 1 fΩ m² is 10⁻¹⁵ Ω m², and one quantum is 77.5 µS.", "structure_found_by": "It's a flat cut through the crystal. It keeps r²SCAN's bulk lattice along its plane, in the shortest repeat. PBEsol relaxed all its atoms, both as cut and from a shaken start with no symmetry. The shaken one ended no lower, to within 4 meV, so r²SCAN then relaxed the other. Longer repeats and other packings weren't searched, so it needn't be the lowest form, and a real film might reconstruct or break up. r²SCAN's relaxation has 0.1 eV of smearing, and k-points that span 40 Å or more. With those it also tried a start with parallel moments and one with mixed signs. No moment of 0.1 μB stayed that lowers the cell by 3 meV. r²SCAN's final run at that structure had no spin and a conductance along [10-1] of 0.621 per fΩ m². Another start ended 8 meV lower, with a largest moment of 0.05 μB and a conductance along [10-1] of 0.556 per fΩ m². We then relaxed it once more, from that other start, with the final run's settings, and with each stage taking the last one's density. It then lay 9 meV below the first of those two states. The results are all at this last structure, where the other methods have no spin. Another magnetic order may be lower still.", "tests": "Our sums gave free electrons' exact conductance within 1% in one, two and three dimensions, but they can miscount at a node or a small gap, usually upwards, unless the mesh there is very fine. Several metals' bulk conductances are within about 1% of those that a second code, our DFT code, gave by another method, and CoSi's and CuAl2's within 3%. A finer mesh moved most tested bulks' by at most about 1%. In seven films, of Cu, Ru, Mo, NiAl, MoP, CoSi and NbAs, a cutoff of 600 eV, 5 Å more vacuum, denser k-points or a finer mesh for the bands moved r²SCAN's conductance by at most 1.1%, its excess energy by 0.4% and its work function by 0.03 eV (0.7%). ", "lab_check": "The conductance hasn't been checked against measurements. The work functions missed our check, on 24 clean faces of ten elements, in films of 1.5 nm or more, against Derry, Kern and Worth's recommended values (as arXiv:1902.07811 quotes them). On average r²SCAN's were 0.28 eV (5.9%) off, PBEsol's 0.20 eV (4.2%) and RPBE's 0.41 eV (8.7%), mostly too low, where our mark was 5%. Their changes between faces were 38 to 43% off, against a mark of 35%, though about 89% had the right sign.", "doubts": ["Some of these results are doubtful; see the notes after them."], "results": {"r²SCAN": {"ballistic_conductance_along": {"[10-1]": {"in_quanta_of_2e2_over_h_per_nm_of_width": 4.48, "per_area_of_the_cross_section_per_fOhm_m2": 0.559, "the_bulk's_per_fOhm_m2": 0.551, "over_the_bulk's": 1.01, "quanta_with_the_chemical_potential_shifted_by_eV": {"-0.2": 3.66, "-0.1": 4.04, "+0.1": 4.4, "+0.2": 4.96}, "percent_in_the_up_spin": 65, "conductivity_over_the_bulk's_if_all_states_had_one_lifetime": 1.03}, "[1-21]": {"in_quanta_of_2e2_over_h_per_nm_of_width": 4.47, "per_area_of_the_cross_section_per_fOhm_m2": 0.557, "the_bulk's_per_fOhm_m2": 0.572, "over_the_bulk's": 0.975, "quanta_with_the_chemical_potential_shifted_by_eV": {"-0.2": 3.71, "-0.1": 4.08, "+0.1": 4.42, "+0.2": 5.03}, "percent_in_the_up_spin": 65, "conductivity_over_the_bulk's_if_all_states_had_one_lifetime": 1.03}}, "density_of_states_at_the_chemical_potential_per_eV_and_atom_of_the_conductor": 0.445, "the_bulk's_density_of_states": 0.272, "work_function_eV": 4.7, "excess_energy_eV_per_atom": 0.308, "excess_energy_per_nominal_surface_J_m2": 1.18, "moments_in_the_atoms'_spheres_muB": {"least": 0.01, "most": 0.05, "sum": 0.22}}, "PBEsol": {"lengths_scaled_by": 1.0016, "ballistic_conductance_along": {"[10-1]": {"in_quanta_of_2e2_over_h_per_nm_of_width": 5.34, "per_area_of_the_cross_section_per_fOhm_m2": 0.664, "the_bulk's_per_fOhm_m2": 0.584, "over_the_bulk's": 1.14, "quanta_with_the_chemical_potential_shifted_by_eV": {"-0.2": 3.79, "-0.1": 3.95, "+0.1": 5.62, "+0.2": 5.43}, "conductivity_over_the_bulk's_if_all_states_had_one_lifetime": 0.981}, "[1-21]": {"in_quanta_of_2e2_over_h_per_nm_of_width": 5.39, "per_area_of_the_cross_section_per_fOhm_m2": 0.671, "the_bulk's_per_fOhm_m2": 0.608, "over_the_bulk's": 1.1, "quanta_with_the_chemical_potential_shifted_by_eV": {"-0.2": 3.82, "-0.1": 4.0, "+0.1": 5.6, "+0.2": 5.41}, "conductivity_over_the_bulk's_if_all_states_had_one_lifetime": 0.981}}, "density_of_states_at_the_chemical_potential_per_eV_and_atom_of_the_conductor": 0.718, "the_bulk's_density_of_states": 0.29, "work_function_eV": 4.57, "excess_energy_eV_per_atom": 0.331, "excess_energy_per_nominal_surface_J_m2": 1.26}, "RPBE": {"lengths_scaled_by": 1.0172, "ballistic_conductance_along": {"[10-1]": {"in_quanta_of_2e2_over_h_per_nm_of_width": 5.58, "per_area_of_the_cross_section_per_fOhm_m2": 0.684, "the_bulk's_per_fOhm_m2": 0.595, "over_the_bulk's": 1.15, "quanta_with_the_chemical_potential_shifted_by_eV": {"-0.2": 3.89, "-0.1": 4.12, "+0.1": 5.64, "+0.2": 5.42}, "conductivity_over_the_bulk's_if_all_states_had_one_lifetime": 0.937}, "[1-21]": {"in_quanta_of_2e2_over_h_per_nm_of_width": 5.62, "per_area_of_the_cross_section_per_fOhm_m2": 0.689, "the_bulk's_per_fOhm_m2": 0.62, "over_the_bulk's": 1.11, "quanta_with_the_chemical_potential_shifted_by_eV": {"-0.2": 3.91, "-0.1": 4.18, "+0.1": 5.58, "+0.2": 5.38}, "conductivity_over_the_bulk's_if_all_states_had_one_lifetime": 0.937}}, "density_of_states_at_the_chemical_potential_per_eV_and_atom_of_the_conductor": 0.74, "the_bulk's_density_of_states": 0.3, "work_function_eV": 4.5, "excess_energy_eV_per_atom": 0.247, "excess_energy_per_nominal_surface_J_m2": 0.91}}, "agreement_on_the_conductance_per_area": {"[10-1]": {"range_across_methods_as_percent_of_their_mean": 20, "it_is": "within 3% of the bulk's in at least one method"}, "[1-21]": {"range_across_methods_as_percent_of_their_mean": 21, "it_is": "within 3% of the bulk's in at least one method"}}, "inside_the_film": {"about": "In r²SCAN. The shares of the conductance along [10-1] weigh each state by its projections on the atoms' spheres, which favour d orbitals.", "layers": 6, "spacings_of_the_top_layers_in_the_bulk_and_here_A": [[0.777, 0.701], [0.777, 0.693], [1.554, 1.63]], "percent_of_the_conductance_by_layer_from_the_top": [["Si", 13.7], ["Ni", 31.0], ["Si", 5.3], ["Si", 5.3], ["Ni", 31.0], ["Si", 13.7]]}, "structure_in_r²SCAN": {"repeat_A": [[3.8064, 0.0, 0.0], [1.9032, 3.2965, 0.0]], "currents'_directions": {"[10-1]": [1.0, 0.0, 0.0], "[1-21]": [0.0, -1.0, 0.0]}, "atoms_A": [["Si", 0.0, 0.0, 7.641], ["Ni", 3.806, 2.198, 8.342], ["Si", 1.903, 1.099, 9.035], ["Si", 3.806, 2.198, 10.665], ["Ni", 1.903, 1.099, 11.358], ["Si", 0.0, 0.0, 12.059]]}, "notes_on_the_results": {"doubts": ["It has moments in r²SCAN, unlike the bulk in these runs. r²SCAN tends to overestimate a metal's moments, so they may be too large or spurious.", "Only r²SCAN's values are of a state with spin, as the other methods' final runs have none, which is part of their spread.", "In r²SCAN two starts ended in different states of the spins, and this is the lowest that we found."]}, "run_times": ["r²SCAN relaxation of a bulk crystal, in VASP, 2 runs (3 atoms): 15 to 37 s each on 16 vCPUs (Intel Xeon).", "r²SCAN bands of a bulk crystal, in VASP (3 atoms): 272 s on 32 vCPUs (AMD EPYC).", "PBEsol relaxation of a bulk crystal, in VASP, 2 runs (3 atoms): 10 to 131 s each on 16 vCPUs (AMD EPYC, Intel Xeon).", "PBEsol bands of a bulk crystal, in VASP (3 atoms): 109 s on 32 vCPUs (AMD EPYC).", "RPBE relaxation of a bulk crystal, in VASP, 2 runs (3 atoms): 12 to 18 s each on 16 vCPUs (AMD EPYC).", "RPBE bands of a bulk crystal, in VASP (3 atoms): 127 s on 32 vCPUs (AMD EPYC).", "PBEsol relaxation of a film, in VASP, 2 runs (6 atoms): 45 to 120 s each on 16 vCPUs (AMD EPYC, Intel Xeon).", "r²SCAN relaxation of a film, in VASP (6 atoms): 90 s on 16 vCPUs (Intel Xeon).", "r²SCAN single point of a film, in VASP, 5 runs (6 atoms): 49 to 289 s each on 16 vCPUs (AMD EPYC, Intel Xeon).", "r²SCAN bands of a film, in VASP, 2 runs (6 atoms): 804 to 2,172 s each on 16 vCPUs (AMD EPYC).", "r²SCAN single point of a bulk crystal, in VASP (3 atoms): 130 s on 16 vCPUs (AMD EPYC).", "PBEsol bands of a film, in VASP, 2 runs (6 atoms): 396 to 576 s each on 16 vCPUs (AMD EPYC, Intel Xeon).", "PBEsol single point of a bulk crystal, in VASP (3 atoms): 58 s on 16 vCPUs (AMD EPYC).", "RPBE bands of a film, in VASP, 2 runs (6 atoms): 376 to 441 s each on 16 vCPUs (AMD EPYC).", "RPBE single point of a bulk crystal, in VASP (3 atoms): 33 s on 16 vCPUs (Intel Xeon).", "r²SCAN relaxation and then bands of a film, in VASP (6 atoms): 2,498 s on 16 vCPUs (AMD EPYC)."]}